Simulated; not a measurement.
{"formula": "V3Mo2B6", "space_group": "Cmmm", "property": "orbital make-up of the electronic states", "method": {"name": "r²SCAN, with Löwdin's projections of the states", "program": "our DFT code", "known_error": "In our tests on 61 crystals, our DFT code and VASP agreed within 0.05 eV on a centre and 1 point on a share nine times in ten, but another choice of orbitals often changes a share by 10 to 60% of itself, and typically moves a centre by 0.1 eV, or by 0.3 for an early metal's d and 0.7 for a metal's p."}, "notes": ["Our DFT code projects the states on free atoms' orbitals, made orthogonal by Löwdin's method, and our own script averages over energy, so counts and shares are approximate.", "A shell's centre is the mean energy of the middle 80% of its filled states, over all its element's atoms, and its marks are the means around their 10% and 90% points. Its count includes its share of the bonds, so a formally empty shell has one too.", "Energies are from the Fermi level, and states are counted down to −17 eV. A shell may have gaps between its marks, so its centre is a mean and needn't be a level. Weight in a distant band can pull a mark far out, and the centre too.", "Densities of states are of both spins, and are converged to about 5%, except beside narrow peaks and in dips. Those at the Fermi level are averaged over about 0.1 eV, so beside a steep edge they take in its tail.", "The rest of the states lies in shells that aren't named, such as most elements' outer s, or in no orbital, as between the atoms. Most metals' empty p shells aren't projected on, so their neighbours' counts and shares take in part of that weight."], "structure": {"cell": {"a": 3.018, "b": 21.65, "c": 3.079}, "sites": [["V", "2a", 0, 0, 0], ["V", "4j", 0, 0.1963, 0.5], ["Mo", "4i", 0, 0.3824, 0], ["B", "4i", 0, 0.2729, 0], ["B", "4j", 0, 0.0831, 0.5], ["B", "4j", 0, 0.4604, 0.5]], "relaxed_in": "r²SCAN", "starting_structure": "a calculated one, made by putting other elements into a structure from the Materials Project or the Crystallography Open Database and relaxing it with the learned potential PET-OMat"}, "values": {"filled_shells": {"V 3d": {"electrons_per_atom": 3.9, "centre_eV": -2.88, "lower_mark_eV": -6.7, "upper_mark_eV": -0.5}, "Mo 4d": {"electrons_per_atom": 5.2, "centre_eV": -3.81, "lower_mark_eV": -7.7, "upper_mark_eV": -1.1}, "B 2p": {"electrons_per_atom": 2.5, "centre_eV": -5.47, "lower_mark_eV": -10.0, "upper_mark_eV": -2.7}}, "states_at_the_fermi_level_per_eV_per_atom": 0.5, "mean_states_per_eV_per_atom_in_ranges_from_the_fermi_level": {"−1.5 to 0 eV": 0.27, "−0.3 to 0 eV": 0.42, "0 to 0.3 eV": 0.48, "0 to 1.5 eV": 0.59}, "shares_at_the_fermi_level_percent": {"V 3d": 63, "Mo 4d": 26, "B 2p": 9, "the rest": 2}, "states_at_the_fermi_level_per_eV_per_atom_of_its_element": {"V 3d": 1.15, "Mo 4d": 0.7, "B 2p": 0.082}}, "ground_state": {"method": "r²SCAN", "program": "our DFT code", "energy_above_hull_meV_per_atom": 19, "magnetic_order": "none"}, "notes_on_the_results": {"notes": ["Within 1.5 eV of the Fermi level the density of states, per eV and atom and averaged over about 0.1 eV, is highest (0.92) at the upper end of that range. Within 1.5 eV of the Fermi level it is lowest (0.16) at −1.15 eV."]}, "run_times": {"this_property": ["Our DFT code, r²SCAN single point with density of states (11 atoms, 12×12×12 k-mesh, 10,164-point k-mesh for the density of states): 46 s on 16 vCPUs (AMD EPYC)."]}}